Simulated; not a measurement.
{"formula": "Mn2Ir", "space_group": "Pnma", "property": "electric field gradients and quadrupole couplings", "method": {"name": "r²SCAN", "program": "dft", "known_error": "These runs use the DFT code's usual PAW data, as the ground state did."}, "notes": ["The gradients are for atoms at rest. Vzz is the tensor's principal value of largest size. A coupling is the size of eQVzz/h, for the isotope's tabulated quadrupole moment Q (Stone, IAEA, INDC(NDS)-0833, 2021). A site's number counts its element's sites in the structure's order.", "Spin–orbit coupling is left out, which can move the gradients at and beside Ir. In our tests it moved some heavy elements' by next to nothing, and Bi's in Bi₂Se₃ by over half.", "The gradients are those of the magnetic state, whose order, uneven filling of the orbitals or slight distortion can give a site a gradient or an asymmetry that the structure's symmetry forbids. Where it makes a site's atoms differ, the largest is given. An NQR line leaves out the hyperfine field of that order, which would split it.", "The remaining notes are on the crystal's structure and ground state.", "r²SCAN can give a metal moments that are too large, or that the real one lacks, and can choose the wrong order.", "r²SCAN's large moments on Mn made several metals' volumes over 5% too large in our tests."], "caution": "Some of these results are doubtful; see the notes after them.", "values": {"sites": {"Mn1": {"Vzz_1e21_V_per_m2": 3.14, "asymmetry": 0.27, "isotope": "55Mn", "quadrupole_coupling_size_MHz": 25.1, "highest_NQR_line_MHz": 7.42}, "Mn2": {"Vzz_1e21_V_per_m2": -1.42, "asymmetry": 0.07, "isotope": "55Mn", "quadrupole_coupling_size_MHz": 11.4, "highest_NQR_line_MHz": 3.41}, "Ir": {"Vzz_1e21_V_per_m2": 7.3, "asymmetry": 0.21, "Vzz_axis": "at 46° to its shortest bond (to Mn)", "isotope": "191Ir", "quadrupole_coupling_size_MHz": 144, "highest_NQR_line_MHz": 72.6}}}, "structure": {"cell": {"a": 5.397, "b": 3.81, "c": 8.087}, "sites": [["Mn", "4c", 0.1163, 0.25, 0.2404], ["Mn", "4c", 0.1332, 0.25, 0.5831], ["Ir", "4c", 0.1322, 0.25, 0.9134]], "relaxed_in": "r²SCAN", "starting_structure": "a calculated one from the Alexandria database"}, "ground_state": {"method": "r²SCAN", "program": "dft", "energy_above_hull_meV_per_atom": null, "magnetic_order": "antiferromagnetic"}, "notes_on_the_results": {"notes": ["By Löwdin's projections in the DFT code, Ir's d orbitals hold 8.19 electrons, and dxy + dx²−y² − (dxz + dyz)/2 − dz² is −0.02, with z along the axis of Vzz. These counts move charge from anions to cations, so they compare only between sites with like neighbours, and to about 0.03 electron. A positive imbalance makes Vzz more positive, but uneven p orbitals, which aren't counted, often outweigh it.", "The gradient at Ir is less sure than the known error says.", "At Mn1 and Mn2, a coarser mesh of k-points may change the gradient by up to a quarter, or by 0.04 × 10²¹ V/m² where it is small.", "The remaining notes are on the crystal's structure and ground state.", "We don't give the energy above the hull, which is in doubt."]}, "run_times": {"this_property": ["r²SCAN single point with electric field gradients (12 atoms, 1,056 k-points, spin-polarised): 2.0 min on 16 vCPUs (Intel Xeon).", "r²SCAN single point with electric field gradients on a coarser k-mesh as a check (12 atoms, 528 k-points, spin-polarised): 2.4 min on 4 vCPUs (Intel Xeon).", "r²SCAN single point (12 atoms, 528 k-points, spin-polarised): 90 s on 16 vCPUs (AMD EPYC).", "Together these used 67 vCPU-minutes."]}}